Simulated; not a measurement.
{"formula": "ZrNi5P", "space_group": "P4/mmm", "property": "optical response and colour of a metal", "method": {"name": "r²SCAN", "program": "dft", "known_error": "In our tests on 21 metals, its reflectance near 633 nm missed the measured one by 4 percentage points in the median, but by 19 to 28 in copper, TiN and AuAl₂, and in an earlier test by 38 in VN."}, "notes": ["The spectrum is that of independent particles, without local fields or spin–orbit coupling. The free electrons' damping isn't calculated, but taken as 0.1 eV. The transitions between bands are smeared by 0.1 eV, and their lifetimes, which would smooth peaks and dips, are left out.", "A reflectance is a flat surface's at normal incidence, and the colour is that of its mirror reflection in daylight. They and ε are means over polarisations. The film is free-standing and has that mean ε, and the sunlight is AM1.5G. The sphere is far smaller than the wavelength, and a value for a range is a mean over photon energy.", "The lowest plasmon is taken as the first energy at which ε₁ rises through zero with an ε₂ under 2, or under 5 if that zero is sharp. The strongest peak of energy loss can lie far higher. Over 8 eV ε₁ often grazes zero, so the plasmon can be many eV wide, and another zero could have counted. Its energy hasn't been tested against measurement."], "values": {"unscreened_plasma_energy_of_free_electrons_eV": 2.61, "least_unscreened_plasma_energy_over_polarisations_eV": 2.48, "polarisation_of_plasmon_and_onset": "none, as they are those of the mean ε", "lowest_plasmon_eV": 16.95, "interband_onset_eV": null, "reflectance_percent": {"450 nm": 54, "550 nm": 60, "633 nm": 56, "650 nm": 56}, "permittivity_at_633_nm": {"ε1": 6.7, "ε2": 28}, "interband_ε2": {"0.5 eV": 28, "0.75 eV": 32, "1 eV": 40, "1.25 eV": 36, "1.5 eV": 35, "2 eV": 28, "3 eV": 16, "5 eV": 8.2}, "colour_CIELAB": {"L*": 81, "a*": -3, "b*": 3, "C*": 5}, "sunlight_absorbed_by_an_opaque_piece_percent": 42, "daylight_through_a_10_nm_film_percent": 15, "width_of_hyperbolic_range_eV": 0.0, "absorption_of_a_small_sphere_in_water_um2_per_um3": {"400 to 700 nm": 12, "700 to 1350 nm": 3.3}, "mean_interband_ε2_from_800_to_2500_nm": 35}, "structure": {"cell": {"a": 3.677, "c": 6.411}, "sites": [["Zr", "1a", 0, 0, 0], ["Ni", "1c", 0.5, 0.5, 0], ["Ni", "4i", 0, 0.5, 0.2987], ["P", "1d", 0.5, 0.5, 0.5]], "relaxed_in": "r²SCAN", "starting_structure": "a calculated one from the Alexandria database"}, "ground_state": {"method": "r²SCAN", "program": "dft", "energy_above_hull_meV_per_atom": 98, "magnetic_order": "none"}, "notes_on_the_results": {"notes": ["The free electrons' plasma energy is 2.61 eV (2.7 across c and 2.5 along c). The mean ε₁ first rises through zero at 0.35 eV, but with an ε₂ of 41 that is too damped to count as a plasmon. The lowest zero that is sharp, or has little loss, is the plasmon at 16.95 eV.", "Up to 8 eV, the mean ε₂ of the transitions between bands has a local peak of 41 at 1.0 eV. It is already over 1 at 0.3 eV, the lowest energy that is looked at, so no onset is given. A clear window, in which it stays under 1 just above the plasmon, is looked for only where the plasmon lies under 5 eV.", "The absorption of a small sphere of it in water has no strong, clear peak between 0.5 and 5 eV, but rises to 61 μm² per μm³ by 5 eV. The sphere's plasmon needs ε₁ near −3.5 and a small ε₂.", "From 3.22 eV to 3.69 eV, ε₁ is negative for one polarisation and positive for another, and that is the widest of several such stretches. But to count as hyperbolic it has to be larger in size than ε₂ in both, and no such range is 0.05 eV wide. Within that stretch it comes nearest at 3.44 eV, where ε is 1.0 + 15i across c and −1.3 + 12i along c."]}, "run_times": {"this_property": ["r²SCAN single point with independent-particle optics (7 atoms, 720 k-points, 180-point k-mesh for the optics, 113 bands, k·p interpolation between the k-points): 58 s on 4 vCPUs (Intel Xeon)."]}}